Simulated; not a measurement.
{"material": "A free film of polar orthorhombic (Pca2₁) ZrO2 with (111) faces, 5 layers of cations thick, at its crystal's own lattice, with 1 × (HF taken up) on each face of the cell", "series": ["A free film of polar orthorhombic (Pca2₁) ZrO2 with (111) faces, 5 layers of cations thick, at its crystal's own lattice, with both faces ended alike. What changes is the ending.", "A free film of a compound in the phase polar orthorhombic (Pca2₁) with (111) faces, 5 layers of cations thick, at its crystal's own lattice, with 1 × (HF taken up) on each face of the cell. What changes is the compound.", "A free film of ZrO2 with faces that come from the fluorite cube's {111}, 5 layers of cations thick, at its crystal's own lattice, with 1 × (HF taken up) on each face of the cell. What changes is the phase and its face.", "A free film of polar orthorhombic (Pca2₁) ZrO2 with (111) faces, 5 layers of cations thick, at its crystal's own lattice, with n × (HF taken up) on each face of the cell. What changes is the number n."], "method": "Plane-wave PAW DFT in VASP 6.6.1, with static nuclei and a 600 eV cutoff, on a neutral periodic film of Zr20O40F2H2 with 14 Å of vacuum and a dipole correction. It was cut from the crystal's r²SCAN+rVV10 structure (indexed on a cell of 5.273, 5.062 and 5.085 Å at 90.0°, 90.0° and 90.0°), with a face of 7.175 × 7.310 Å at 60.8°. Energies are on a 1×2 k-mesh that is shifted off Γ. Levels are on a 2×2 one with Γ, which can miss a band's edge, and so are HSE06's energies, as differences from r²SCAN+rVV10's. One-shot HSE06 is HSE06's energy and levels on r²SCAN+rVV10's orbitals, without self-consistency. There is no vibrational energy, substrate or electrode. The learned potential PET-MAD, with an electrostatic term of ours, relaxed 860 arrangements of a face on 1 cut of the crystal, with the inside held, and then 39 whole films. It also relaxed 1 start made from the forms that like films take at another thickness or strain, in a smaller cell or in a like compound. This film comes from such a start. With steps from PET-MAD, r²SCAN+rVV10 relaxed 4 structures, and this is the lowest that keeps the phase. The others ended +0.24, -0.31 and +0.40 eV from it. No larger cell was searched, and no other phase unless this film or a like one fell into it. Every atom was free, with no symmetry. The other functionals' values are single points on that structure and on its crystal's. By our own marks, a film keeps its phase if at most a twentieth of its middle layers' bonds break, as few are new, and as vectors they lie within 0.35 Å of the crystal's on average. A bond that moves by over 1.2 Å counts as broken.", "known_errors": ["We have no measured energy for this sort of ending.", "The crystals' ionisation energies in HSE06, one-shot or self-consistent, against 9 from photoemission on oxides and GaN: 7% off on average (our mark is 10%), and 3 are too large in size; the changes between them are 71% off (mark 50%), and 24 of 27 go the right way. This missed our marks.", "A search with twice the effort, from another seed, found a lower form, by over 0.02 J/m², in 3 of 34 films with an ending or moved ions that keep their phase. The largest gain was 0.09 J/m², or 8% of their mean surface energy.", "The records give the forms so found, but a film with no such start may have missed as much.", "With hydrogen on the faces, the levels depend on which of several nearly tied arrangements is lowest. In 33 of our first 94 watered films with several forms, those within 0.1 eV of each other differed by over 0.5 eV in the vacuum's step, and by up to 1.9 eV, or 30% of an ionisation energy.", "In PBEsol, Quantum ESPRESSO's energies for each area differ from VASP's by 1.1% on average, in 82 of our bare films.", "On average over the 319 of our bare ZrO2 films that had both, one-shot HSE06 differs from self-consistent HSE06 by 0.2% in the energy for each area, +0.05 eV (+0.6%) in the ionisation energy and +0.12 eV (+2.4%) in the gap."], "doubts": ["Some of these results are doubtful; see the notes after them."], "thickness_at_the_crystal's_density_nm": 1.48, "r²SCAN+rVV10_phase": "Of the 53 bonds that its middle has as cut, it has broken 0, and it has made 0 new. As vectors they lie 0.16 Å from the crystal's. The coordination there is 6.5. So it keeps its phase. It is only metastable, as another film that was found lies 0.31 eV a cell (16 meV per cation) lower in r²SCAN+rVV10, at the same lattice. Of the 53 bonds that that one's middle has as cut, it has broken 0, and it has made 6 new. As vectors they lie 0.46 Å from the crystal's. The coordination there is 6.7. So it has left its phase, as it was cut. Of the compound's crystals that we calculated, each turned and strained to fit, the nearest to its middle is tetragonal (P4₂/nmc), with the atoms a root-mean-square 0.04 Å off, and the next is cubic P-43m (the rhombohedral R3m phase before any strain), at 0.16 Å.", "energies": {"about": "The film's energy over that of its crystal and the gases, for the area of its two faces, so it's their mean. The cell takes up 2 HF, as free molecules at 0 K.", "excess_energy_J_per_m2": {"r²SCAN+rVV10": 0.807, "r²SCAN": 0.605, "PBEsol": 0.581, "LDA": 0.685, "one-shot HSE06": 0.544, "spread_as_percent_of_the_main_value": 33}, "the_compound's_usual_phase": "monoclinic (P2₁/c)", "the_film's_energy_over_that_phase's_crystal_and_the_gases_meV_per_cation": {"r²SCAN+rVV10": 265.4, "r²SCAN": 222.7, "PBEsol": 218.2, "LDA": 235.6, "one-shot HSE06": 217.8}, "its_own_crystal's_part_of_that_meV_per_cation": {"r²SCAN+rVV10": 34.8, "r²SCAN": 50.0, "PBEsol": 52.3, "LDA": 40.1, "one-shot HSE06": 62.4}, "coverage": "2.19 × (HF taken up) per nm²", "energy_of_the_change_from_the_bare_film_eV": {"for": "each (HF taken up)", "r²SCAN+rVV10": -2.232, "r²SCAN": -2.124, "PBEsol": -2.028, "LDA": -2.426, "one-shot HSE06": -2.003, "methods_agree_on_the_sign": "yes"}}, "r²SCAN+rVV10_stress": {"about": "The film's stress beyond its crystal's, as the mean of its two faces. It's positive where a face would shrink, and x is along the cell's first axis.", "excess_stress_N_per_m": {"xx": 0.91, "yy": 1.28, "xy": 0.16}}, "r²SCAN+rVV10_polarisation": {"the_crystal's_bound_charge_by_formal_charges": "0.91 e on each face of the cell (32 μC/cm²), positive on the bottom", "cations'_mean_shift_against_the_anions_along_x_y_and_the_normal_A": {"in_the_crystal": [0.205, -0.115, -0.169], "in_the_film's_middle": [0.172, -0.081, -0.052]}, "about_that_shift": "The film's is the crystal's, plus the mean change in each middle cation's offset from the centre of the 8 anions that are its nearest in the unstrained crystal. ", "that_shift_in_the_middle_along_the_crystal's_as_percent_of_it": 64}, "levels_eV": {"the_top's_vacuum_over_the_bottom's": {"r²SCAN+rVV10": 1.29, "r²SCAN": 1.29, "PBEsol": 1.17, "LDA": 1.18}, "about_the_edges": "Against the vacuum beside each face. The film's own edges are its last filled and first empty levels, wherever in the film they lie. The crystal's edges are those of the bulk, placed by the mean potential at the middle layers' cations, so they leave out surface states and confinement.", "the_film's_own_edges": {"r²SCAN+rVV10": {"top": {"ionisation_energy": 7.71, "electron_affinity": 4.37}, "bottom": {"ionisation_energy": 6.43, "electron_affinity": 3.08}, "gap": 3.35}, "one-shot HSE06": {"top": {"ionisation_energy": 8.46, "electron_affinity": 3.9}, "bottom": {"ionisation_energy": 7.17, "electron_affinity": 2.61}, "gap": 4.56}}, "the_crystal's_edges": {"r²SCAN+rVV10": {"top": {"ionisation_energy": 8.47, "electron_affinity": 4.08}, "bottom": {"ionisation_energy": 7.18, "electron_affinity": 2.8}, "gap": 4.39}, "one-shot HSE06": {"top": {"ionisation_energy": 9.21, "electron_affinity": 3.61}, "bottom": {"ionisation_energy": 7.92, "electron_affinity": 2.32}, "gap": 5.6}}, "change_in_the_crystal's_ionisation_energy_from_the_bare_film_as_the_faces'_mean": {"r²SCAN+rVV10": 0.38, "one-shot HSE06": 0.38, "methods_agree_on_the_sign": "yes"}}, "r²SCAN+rVV10_structure": {"about": "Coordinations are Hoppe's effective ones, with their weighted bond lengths. An anion's charge is Bader's, with its hydrogens'. A face's anions are those down to 1.2 Å under its outer layer of cations.", "space_group_within_0.05_A": "P1", "its_cut_leaves_two_like_faces": false, "the_crystal": {"coordination": 6.8, "bond_A": 2.148, "bader_charge_e": 2.68, "anions": ["4 O on 3 cations at 2.12 Å, -1.33 e", "4 O on 4 cations at 2.19 Å, -1.35 e"]}, "layers_of_cations_from_the_top": {"coordination": [5.9, 6.4, 6.5, 6.6, 5.8], "bond_A": [2.119, 2.134, 2.134, 2.139, 2.118], "bader_charge_e": [2.68, 2.68, 2.68, 2.68, 2.67]}, "spacings_between_them_A": [2.972, 2.995, 2.993, 2.921], "their_changes_from_the_crystal's_percent": [0.2, 1.0, 0.9, -1.5], "each_face's_anions_and_any_foreign_ones_inside": {"top": ["1 F on 1 cation at 1.96 Å, -0.73 e", "1 O on 2 cations at 2.00 Å, -1.27 e", "4 O on 3 cations at 2.14 Å, -1.32 e", "2 O on 4 cations at 2.20 Å, -1.34 e", "1 OH on 2 cations at 2.17 Å, -0.68 e"], "bottom": ["1 F on 1 cation at 1.98 Å, -0.74 e", "1 O on 2 cations at 2.07 Å, -1.31 e", "4 O on 3 cations at 2.13 Å, -1.32 e", "2 O on 4 cations at 2.19 Å, -1.35 e", "1 OH on 2 cations at 2.20 Å, -0.69 e"]}, "cell_A": [[7.175, 0.0, 0.0], [3.572, 6.378, 0.0], [0.0, 0.0, 29.8]], "fractional_positions": {"F": "0.4403 0.4799 0.7643; 0.5307 0.7526 0.2357", "H": "0.3124 0.3296 0.7582; 0.2674 0.9171 0.2429", "O": "0.2523 0.2650 0.7385; 0.7475 0.9444 0.7258; 0.8162 0.3180 0.7181; 0.3019 0.8680 0.7181; 0.1423 0.6394 0.6951; 0.6669 0.6741 0.6777; 0.5269 0.2623 0.6660; 0.1354 0.1912 0.6636; 0.9392 0.9615 0.6359; 0.4114 0.6260 0.6243; 0.4778 0.9899 0.6216; 0.9770 0.5471 0.6207; 0.8087 0.3329 0.5940; 0.3286 0.3505 0.5761; 0.7846 0.8795 0.5666; 0.1974 0.9415 0.5639; 0.5976 0.6449 0.5346; 0.0668 0.3177 0.5237; 0.1351 0.6758 0.5222; 0.6381 0.2336 0.5197; 0.4651 0.0199 0.4942; 0.9892 0.0341 0.4770; 0.4396 0.5602 0.4644; 0.8563 0.6311 0.4637; 0.2572 0.3312 0.4343; 0.7309 0.9975 0.4238; 0.7925 0.3630 0.4216; 0.3001 0.9102 0.4208; 0.1244 0.7058 0.3850; 0.6489 0.7172 0.3761; 0.1070 0.2408 0.3674; 0.5120 0.3080 0.3629; 0.9163 0.0411 0.3368; 0.3956 0.6744 0.3221; 0.4449 0.0339 0.3219; 0.9595 0.5780 0.3218; 0.7806 0.3833 0.2854; 0.3000 0.3772 0.2738; 0.7786 0.9156 0.2724; 0.1423 0.9916 0.2624", "Zr": "0.9789 0.9983 0.7023; 0.4765 0.5376 0.7015; 0.4733 0.0140 0.6954; 0.9885 0.4712 0.6947; 0.6426 0.1765 0.6025; 0.6548 0.6787 0.6024; 0.1441 0.2113 0.5955; 0.1317 0.7056 0.5947; 0.3187 0.3630 0.5013; 0.3100 0.8508 0.4992; 0.7988 0.9004 0.4982; 0.7890 0.3923 0.4943; 0.9778 0.0498 0.4039; 0.9675 0.5369 0.3996; 0.4643 0.5801 0.3946; 0.4523 0.0693 0.3932; 0.0887 0.7674 0.3054; 0.1188 0.2536 0.2988; 0.6438 0.7212 0.2975; 0.6130 0.2188 0.2974"}}, "notes_on_the_results": {"doubts": ["By formal charges, the crystal's polarisation and any moved ions leave over 11 μC/cm² on each face. So its energy and stress include those of the field and the changed polarisation throughout it, and aren't its faces' own.", "No barrier towards the lower film was calculated, so this one may only rest on a shoulder on the way there."]}, "run_times": ["a crystal's r²SCAN+rVV10 relaxation in VASP, with steps from PET-MAD, 10 runs (12 to 24 atoms): 274 to 1,537 s each on 16 vCPUs (AMD EPYC, Intel Xeon).", "a search of the faces with the learned potential PET-MAD, 5 runs (60 to 64 atoms): 288 to 739 s each on 16 vCPUs (AMD EPYC, Intel Xeon).", "a film's r²SCAN+rVV10 relaxation in VASP, with steps from PET-MAD, 7 runs (60 to 64 atoms): 636 to 2,165 s each on 16 vCPUs (AMD EPYC, Intel Xeon).", "relaxations with the learned potential PET-MAD, 3 runs (60 to 64 atoms): 70 to 121 s each on 8 vCPUs (AMD EPYC, Intel Xeon).", "a film's single points in VASP, in r²SCAN+rVV10, r²SCAN, PBEsol and the LDA, with Bader's charges by critic2, 2 runs (60 to 64 atoms): 1,171 to 2,123 s each on 16 vCPUs (AMD EPYC).", "a film's one-shot HSE06 single point in VASP, after one in r²SCAN+rVV10, 2 runs (60 to 64 atoms): 1,203 to 1,692 s each on 16 vCPUs (AMD EPYC, Intel Xeon).", "a crystal's single points in VASP, in r²SCAN+rVV10, r²SCAN, PBEsol and the LDA, with Bader's charges by critic2 (12 atoms): 209 s on 8 vCPUs (Intel Xeon).", "a crystal's one-shot HSE06 single point in VASP, after one in r²SCAN+rVV10, 3 runs (12 atoms): 171 to 297 s each on 8 vCPUs (AMD EPYC).", "a crystal's single points in VASP, in r²SCAN+rVV10, r²SCAN, PBEsol and the LDA, with Bader's charges by critic2, 2 runs (12 atoms): 179 to 240 s each on 16 vCPUs (AMD EPYC).", "a crystal's r²SCAN+rVV10 relaxation in VASP, with steps from PET-MAD, 2 runs (12 atoms): 330 to 446 s each on 8 vCPUs (Intel Xeon).", "a molecule's r²SCAN+rVV10 relaxation in VASP, and its single points in the other functionals (2 atoms): 496 s on 16 vCPUs (AMD EPYC)."]}